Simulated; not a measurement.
{"formula": "Ca2Al5", "space_group": "C2/m", "property": "relaxed structure and formation energy", "method": {"name": "r²SCAN", "program": "dft", "known_error": "On alloys and other crystals with few anions or none in our tests, it missed measured formation enthalpies by 0.05 eV per atom and volumes by 1.5% on average. Its competing phases and elements may have used any of our builds. Put on one zero, their energies agreed within 0.13 meV per atom in nine of ten, but about one magnetic run in fifty ended in another state."}, "notes": ["A learned potential took the relaxation's first steps, and DFT finished it. No distortion of lower symmetry was looked for, except any that an order of spins or orbitals brings, so the crystal may be unstable against one.", "The hull is built from a list of measured and predicted phases of these elements, in the same method. Most of those were relaxed by a learned potential and then loosely by DFT, which in a few left the potential's cell as it was.", "The states at the Fermi level are averaged over about 0.1 eV.", "A label such as Al1 counts that element's sites, in the structure's order.", "The formation energy is relative to fcc Ca and fcc Al.", "Our list of phases has no other structure of this formula, so none was compared."], "values": {"formation_energy_eV_per_atom": -0.267, "energy_above_hull_meV_per_atom": 43, "cohesive_energy_eV_per_atom": 3.43, "band_gap_eV": 0.0, "states_at_fermi_level_per_eV_per_atom": 0.3, "unenhanced_sommerfeld_coefficient_mJ_per_K2_per_mol_of_atoms": 0.7, "density_g_per_cm3": 2.36, "volume_Å3_per_atom": 21.64, "magnetic_order": "none", "dimensions_of_bonding": 3, "is_polar": false, "nearest_neighbours_Å": {"Al–Al": 2.66, "Ca–Al": 3.12}, "neighbours": {"Ca": "13 Al at 3.12 to 3.71 Å and 3 Ca (2 at 3.63 and 1 at 3.82 Å)", "Al1": "6 Al (2 at 2.66 and 4 at 2.85 Å) and 6 Ca at 3.50 Å", "Al2": "5 Al (2 at 2.66, 2 at 2.68 and 1 at 2.75 Å) and 4 Ca (2 at 3.12 and 2 at 3.27 Å)", "Al3": "5 Al (2 at 2.68, 1 at 2.75 and 2 at 2.85 Å) and 5 Ca at 3.21 to 3.57 Å"}, "lowest_mixture_of_other_formulas": [{"formula": "CaAl2", "space_group": "Fd-3m", "share_of_atoms": 0.857, "formation_energy_eV_per_atom": -0.363, "structure_is_from": "the Materials Project"}, {"formula": "Al", "share_of_atoms": 0.143}], "energy_above_that_mixture_meV_per_atom": 43}, "structure": {"cell": {"a": 11.134, "b": 4.382, "c": 6.913, "beta": 116.1}, "sites": [["Ca", "4i", 0.3494, 0, 0.223], ["Al", "2a", 0, 0, 0], ["Al", "4i", 0.0917, 0, 0.4258], ["Al", "4i", 0.351, 0, 0.7412]], "relaxed_in": "r²SCAN", "before_relaxation": {"source": "a calculated one from the Alexandria database", "space_group": "C2/m", "cell": {"a": 11.079, "b": 4.426, "c": 6.917, "beta": 115.8}, "sites": [["Ca", "4i", 0.3492, 0, 0.2238], ["Al", "2a", 0, 0, 0], ["Al", "4i", 0.0932, 0, 0.4264], ["Al", "4i", 0.3524, 0, 0.7455]]}}, "notes_on_the_results": {"notes": ["The relaxed crystal is itself among the listed phases, one from Alexandria.", "No moments survive from a start with parallel spins."]}, "run_times": {"relaxation_and_ground_state": ["The learned potential PET-MAD, first guess at the structure, which DFT may not use (7 atoms): 10 s on 4 vCPUs (AMD EPYC).", "r²SCAN single point, 4 runs (7 atoms): from 6 s (200 k-points, light settings) to 15 s (576 k-points) on 4 vCPUs (AMD EPYC), summing to 44 s.", "r²SCAN relaxation (7 atoms, 288 k-points, 5 steps): 9 s on 16 vCPUs (AMD EPYC).", "r²SCAN single point with band energies (7 atoms, 300 k-points, bands at 424 k-points): 6 s on 16 vCPUs (AMD EPYC).", "Together these used 7.6 vCPU-minutes."]}}